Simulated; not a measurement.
{"formula": "Sc3Zr4Al", "space_group": "Immm", "property": "magnetic ground state among collinear orders", "method": {"name": "r²SCAN", "program": "dft", "known_error": "On metals with no moment on V to Ni or in an f shell in our tests, it told rightly whether a magnet has a net moment or is an antiferromagnet in 4 of 7, gave moments to 7 of 18 that have no magnetic order, and made weak magnets' moments several times too large. Its competing phases and elements may have used any of our builds. Put on one zero, their energies agreed within 0.13 meV per atom in nine of ten, but about one magnetic run in fifty ended in another state."}, "values": {"magnetic_order": "none", "kind_of_order_is_decided_in_this_method": true, "net_moment_μB_per_formula_unit": 0.0}, "structure": {"cell": {"a": 3.388, "b": 5.007, "c": 21.564}, "sites": [["Sc", "2a", 0, 0, 0], ["Sc", "4j", 0.5, 0, 0.138], ["Zr", "4i", 0, 0, 0.2668], ["Zr", "4j", 0.5, 0, 0.394], ["Al", "2c", 0.5, 0.5, 0]], "relaxed_in": "r²SCAN", "starting_structure": "a calculated one from the Alexandria database"}, "ground_state": {"method": "r²SCAN", "program": "dft", "energy_above_hull_meV_per_atom": 67}, "notes_on_the_results": {"notes": ["No lower state came from starting with parallel or opposed spins."]}}